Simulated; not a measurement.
{"series": "Guests making the same hops into vacancies of amorphous TaC, in which only the guest changes", "guest": "Nb", "host": "amorphous TaC", "what": "One Nb atom on a site of Ta, hopping into a vacancy of that site's element beside it. A real glass needn't diffuse by vacancies, which can close up, above all when it's warm.", "method": "Plane-wave PAW DFT in our DFT code, in neutral cells at the host's own lattice, with a Gaussian smearing of 0.1 eV and no vibrational terms. r²SCAN relaxed the atoms to about 0.025 eV/Å, and ran climbing-image elastic bands to 0.06, at the one k-point (¼, ¼, ¼) and without the program's default test that a top has only one unstable direction. Its energies are single points with a search for lower electronic states, on a shifted 2×2×2 mesh, with a smooth cutoff centred on 510 eV, and are extrapolated to no smearing. PBEsol and RPBE have the same structures, scaled to the host's volume in that functional, with no relaxation or search of their own, so a very low barrier can come out negative. They start from r²SCAN's state, or for a foreign guest from V to Ni afresh, with a moment on it.", "search": "The learned potential PET-MAD-S 1.6 tried 24 random vacancies, each with up to three of its nearest like atoms. 20 stayed open at both ends of a hop with a barrier, and each took its easiest such hop. r²SCAN ran 12 of them for the host's own atom, and these are among those that it confirmed. So they aren't a fair sample of all its sites, and probably favour that atom over a guest. A guest starts from that atom's band. The potential also relaxed three bowed paths for it, and r²SCAN ran the lowest that went another way, if that was about as low. Other neighbours' hops, and the vacancy's way back round the guest, weren't tried.", "definitions": "The substitution energy is that of exchanging a host atom for the guest, with both elements as reservoirs. It and the binding count from any lower state to which the host relaxed once its atom was put back (host_settled_by_eV). A vacancy's formation energy is against its own element too. The binding is positive where the guest makes the vacancy cheaper to form. The barrier is the path's top over its start. The activation over the host's own atom is the guest's barrier, less that atom's on the same hop and less the binding. An element's reference is its crystal, relaxed in each functional: body-centred cubic Nb; body-centred cubic Ta. A rate is (kT/h) exp(−barrier/kT), with that prefactor assumed, for a guest that is already at the start. It ignores the hop back, and so is no rate of diffusion. Neighbours lie within 0.45 Å of the sum of the two covalent radii. Charges and volumes are Bader's, and are null where the program warned of unstable basins at or beside the guest, and for Be, whose charges proved erratic. Moments are Hirshfeld's, and in a host that is otherwise no magnet a small one on the cell alone may be an artefact. atoms_near lists those within 3.6 Å of the guest, by their x, y and z from it in Å. band is at the one k-point, and gives each image's distance of the guest from its start in Å, and its energy in eV. Of the other bands, an unfinished one was usually stopped as too high, so its top is no saddle, and one to no well ends under 0.05 eV below its top. band's_warnings are the program's own codes. estimated_change_at_a_relaxed_volume_eV comes from the pressures and the bulk modulus, and isn't included in any value.", "lab_check": "This sort of host hasn't been checked. In metallic glasses, changes between guests in the main method's mean activation over the host's own atom missed those in measured activation energies of diffusion by 105% of their size.", "known_errors": "Sites differ, and one guest's barriers in one host scatter by a median 60% of their mean. A missed path leaves a barrier too high. Twice as many bowed paths from another seed moved 48 barriers by a mean of 0.000 eV (0.0% of their mean size). Going from the one k-point to the mesh moved 1309 barriers of voids and vacancies by a mean of 0.05 eV (5% of their mean size), and a 3×3×3 mesh then moved 16 voids' barriers by a mean of 0.02 eV (1% of their mean size). VASP's r²SCAN, on the same structures, differed from 23 barriers by a mean of 0.005 eV (0.5% of their mean size). The test of a top's order left 13 voids' barriers unchanged, 12 of them in metallic glasses. Three more, in trial cells of nitrides, gave no comparison, as the repeat found a lower start. No larger cell was tried.", "the_host": {"cells": "3 periodic cells with no surface, chosen from four or five for a low energy and no strong Bragg peak, though so small a cell can be partly ordered or demixed. Learned potentials quenched them from the melt (NEP89, under 1 GPa, at about 800 K/ps; PET-MAD-S 1.6 at about 400 K/ps). The learned PET-MAD-S 1.6 annealed each briefly and kept whichever of 440 or more local disturbances, swaps of unlike atoms among them, lowered it, and r²SCAN relaxed it to about zero stress. Such a glass can still settle further, and a deposited film can be more porous, less pure or crystalline.", "atoms_in_a_cell": {"C": 56, "Ta": 56}, "in_r²SCAN_without_spin": {"density_g_cm3": 13.17, "one_cell's_rough_bulk_modulus_GPa": 240, "states_at_the_Fermi_level_per_eV_and_atom": 0.29, "mean_Bader_charges_e": {"C": -1.66, "Ta": 1.66}}}, "over_the_hops": {"on_Ta_sites": {"substitution_energy_eV": {"count": 4, "mean": {"r²SCAN": -0.07, "PBEsol": -0.05, "RPBE": -0.06}, "r²SCAN's_range": [-0.18, 0.04], "r²SCAN's_standard_error": 0.05, "methods'_agreement_beyond_0.05_eV": {"on_each_member's_sign": {"agree": 2, "disagree": 0, "too_close_to_tell": 2}, "on_each_pair's_order": {"agree": 5, "disagree": 0, "too_close_to_tell": 1}}}, "binding_to_the_vacancy_eV": {"count": 4, "mean": {"r²SCAN": -0.01, "PBEsol": -0.02, "RPBE": -0.03}, "r²SCAN's_range": [-0.06, 0.08], "r²SCAN's_standard_error": 0.03, "methods'_agreement_beyond_0.05_eV": {"on_each_member's_sign": {"agree": 2, "disagree": 0, "too_close_to_tell": 2}, "on_each_pair's_order": {"agree": 3, "disagree": 0, "too_close_to_tell": 3}}}, "barrier_eV": {"count": 4, "mean": {"r²SCAN": 1.31, "PBEsol": 1.39, "RPBE": 1.28}, "r²SCAN's_range": [0.85, 1.58], "r²SCAN's_standard_error": 0.16, "methods'_agreement_beyond_0.05_eV": {"on_each_member's_sign": {"agree": 4, "disagree": 0}, "on_each_pair's_order": {"agree": 6, "disagree": 0}}}, "activation_over_the_host's_own_atom_eV": {"count": 4, "mean": {"r²SCAN": -0.1, "PBEsol": -0.08, "RPBE": -0.08}, "r²SCAN's_range": [-0.13, -0.07], "r²SCAN's_standard_error": 0.01, "methods'_agreement_beyond_0.05_eV": {"on_each_member's_sign": {"agree": 3, "disagree": 0, "too_close_to_tell": 1}, "on_each_pair's_order": {"agree": 0, "disagree": 0, "too_close_to_tell": 6}}}}}, "hops": [{"hop": 1, "cell": 1, "between_sites_of": "Ta", "barrier_eV": {"r²SCAN": 0.85, "PBEsol": 0.95, "RPBE": 0.88}, "end_over_start_eV": {"r²SCAN": 0.03, "PBEsol": 0.11, "RPBE": 0.06}, "substitution_energy_eV": {"r²SCAN": -0.09, "PBEsol": -0.06, "RPBE": -0.08}, "binding_to_the_vacancy_eV": {"r²SCAN": -0.03, "PBEsol": -0.03, "RPBE": -0.04}, "activation_over_the_host's_own_atom_eV": {"r²SCAN": -0.07, "PBEsol": -0.08, "RPBE": -0.07}, "barrier_of_the_host's_own_atom_eV": {"r²SCAN": 0.95, "PBEsol": 1.05, "RPBE": 0.99}, "log10_of_the_hop's_rate_per_s": {"100 °C": {"r²SCAN": 1.4, "PBEsol": 0.1, "RPBE": 1.0, "spread": 1.3}, "400 °C": {"r²SCAN": 6.8, "PBEsol": 6.1, "RPBE": 6.5, "spread": 0.7}}, "in_r²SCAN": {"with_no_vacancy": {"distance_from_the_site_Å": 0.0, "neighbours": {"C": {"count": 5, "shortest_Å": 2.2, "mean_Å": 2.37}, "Ta": {"count": 10, "shortest_Å": 2.91, "mean_Å": 3.13}}, "charge_e": 1.27, "volume_Å³": 14.1, "moment_μB": 0.0}, "at_the_start": {"neighbours": {"C": {"count": 4, "shortest_Å": 1.98, "mean_Å": 2.22}, "Ta": {"count": 11, "shortest_Å": 3.08, "mean_Å": 3.35}}, "charge_e": 1.56, "volume_Å³": 14.3, "moment_μB": 0.0, "atoms_near": "C -1.38 0.06 1.42; C -1.41 -1.10 -1.36; C 1.40 -0.97 1.57; C 0.74 1.92 -1.08; Ta -0.30 -1.14 2.85; Ta 0.20 3.07 0.64; Ta 0.97 -2.92 0.70; C 2.78 0.01 -1.60; Ta -0.10 -2.18 -2.39; Ta 3.10 -0.97 0.30; Ta 2.87 1.75 -0.12; Ta 1.30 0.98 -2.96; Ta 1.94 0.92 2.62; Ta -1.28 1.75 2.64"}, "at_the_top": {"neighbours": {"C": {"count": 5, "shortest_Å": 1.97, "mean_Å": 2.27}, "Ta": {"count": 8, "shortest_Å": 3.03, "mean_Å": 3.37}}, "charge_e": 1.82, "volume_Å³": 13.3, "moment_μB": 0.0, "atoms_near": "C -0.04 -1.69 -1.01; C 0.21 -0.49 1.95; C -1.08 1.15 -1.55; C 2.11 1.33 -0.59; C -1.98 0.09 -1.67; C -0.50 2.50 1.56; C -2.81 -0.02 1.06; Ta 0.51 2.51 -1.62; Ta -0.22 -0.36 -3.05; C -0.29 3.21 0.33; Ta 1.67 2.58 1.08; Ta -1.76 -0.99 2.63; Ta 0.22 1.23 3.13; Ta -0.91 -3.47 -0.01"}, "moving_most_across_the_top": "the guest", "at_the_end": {"neighbours": {"C": {"count": 5, "shortest_Å": 2.06, "mean_Å": 2.16}, "Ta": {"count": 9, "shortest_Å": 2.91, "mean_Å": 3.32}}, "charge_e": 1.83, "volume_Å³": 12.5, "moment_μB": 0.0}, "jump_Å": 2.39, "neighbours_left_behind": 9, "other_atoms_that_moved_over_1_Å": [], "band": [[0.0, 0.0], [0.4, 0.32], [0.8, 0.75], [1.3, 0.73], [1.7, 0.86], [2.1, 0.37], [2.4, 0.03]], "moved_with_spin": false, "rise_in_the_cell's_pressure_from_start_to_top_GPa": 0.77, "estimated_change_at_a_relaxed_volume_eV": {"barrier": 0.01}}}, {"hop": 2, "cell": 2, "between_sites_of": "Ta", "barrier_eV": {"r²SCAN": 1.3, "PBEsol": 1.32, "RPBE": 1.27}, "end_over_start_eV": {"r²SCAN": 0.35, "PBEsol": 0.7, "RPBE": 0.42}, "substitution_energy_eV": {"r²SCAN": -0.05, "PBEsol": -0.04, "RPBE": -0.06}, "binding_to_the_vacancy_eV": {"r²SCAN": -0.06, "PBEsol": -0.07, "RPBE": -0.07}, "activation_over_the_host's_own_atom_eV": {"r²SCAN": -0.11, "PBEsol": -0.08, "RPBE": -0.08}, "barrier_of_the_host's_own_atom_eV": {"r²SCAN": 1.48, "PBEsol": 1.48, "RPBE": 1.42}, "vacancy's_formation_energy_with_no_guest_eV": {"r²SCAN": 2.58, "PBEsol": 2.63, "RPBE": 2.32}, "log10_of_the_hop's_rate_per_s": {"100 °C": {"r²SCAN": -4.7, "PBEsol": -5.0, "RPBE": -4.2, "spread": 0.8}, "400 °C": {"r²SCAN": 3.4, "PBEsol": 3.2, "RPBE": 3.7, "spread": 0.5}}, "in_r²SCAN": {"with_no_vacancy": {"distance_from_the_site_Å": 0.0, "neighbours": {"C": {"count": 5, "shortest_Å": 2.21, "mean_Å": 2.27}, "Ta": {"count": 10, "shortest_Å": 2.76, "mean_Å": 3.11}}, "charge_e": 1.43, "volume_Å³": 12.6, "moment_μB": 0.0}, "at_the_start": {"neighbours": {"C": {"count": 5, "shortest_Å": 2.16, "mean_Å": 2.27}, "Ta": {"count": 9, "shortest_Å": 2.94, "mean_Å": 3.15}}, "charge_e": 1.59, "volume_Å³": 12.8, "moment_μB": 0.0, "atoms_near": "C -1.08 1.86 0.09; C 0.23 -0.75 2.04; C 1.79 1.07 0.90; C -0.89 -2.13 -0.49; C 0.89 0.51 -2.13; Ta 2.44 -0.91 1.37; Ta 0.38 2.50 1.58; Ta -1.17 -2.24 1.58; Ta -0.35 -1.68 -2.52; Ta 2.13 1.99 -1.05; C 0.46 1.84 -2.56; Ta 1.17 -2.99 -0.25; Ta -2.66 1.38 -1.25; C -2.06 -0.30 -2.55; Ta -2.97 -1.36 -0.70; C -2.86 -1.04 1.43; Ta 2.69 -0.73 -2.08"}, "at_the_top": {"neighbours": {"C": {"count": 5, "shortest_Å": 2.09, "mean_Å": 2.33}, "Ta": {"count": 10, "shortest_Å": 2.76, "mean_Å": 3.29}}, "charge_e": 1.65, "volume_Å³": 13.1, "moment_μB": 0.0, "atoms_near": "C -0.33 1.95 -0.69; C 0.88 -1.03 1.63; C -1.96 -1.12 0.74; C -0.14 -2.21 -1.12; C 2.39 0.92 0.31; Ta -0.41 -2.57 0.94; C -0.62 1.55 2.33; Ta 1.19 2.54 0.92; Ta -2.26 -1.48 -1.37; Ta -2.04 1.35 -1.86; Ta 2.90 -1.05 0.80; C 1.54 0.37 -2.85; Ta -1.69 2.76 0.79; C -1.33 -0.34 -3.12; Ta -3.37 0.35 0.91; Ta 0.40 -1.70 -3.10"}, "moving_most_across_the_top": "the guest", "at_the_end": {"neighbours": {"C": {"count": 5, "shortest_Å": 2.06, "mean_Å": 2.16}, "Ta": {"count": 8, "shortest_Å": 2.9, "mean_Å": 3.13}}, "charge_e": 1.75, "volume_Å³": 11.9, "moment_μB": 0.0}, "jump_Å": 2.27, "neighbours_left_behind": 8, "other_atoms_that_moved_over_1_Å": [], "band": [[0.0, 0.0], [0.1, 0.18], [0.4, 0.86], [0.9, 1.3], [1.5, 1.16], [2.0, 0.62], [2.2, 0.34], [2.2, 0.45], [2.3, 0.35]], "band's_warnings": ["neb_end_point"], "moved_with_spin": false, "rise_in_the_cell's_pressure_from_start_to_top_GPa": 0.34, "estimated_change_at_a_relaxed_volume_eV": {"barrier": 0.02}}}, {"hop": 3, "cell": 2, "between_sites_of": "Ta", "barrier_eV": {"r²SCAN": 1.5, "PBEsol": 1.49, "RPBE": 1.41}, "end_over_start_eV": {"r²SCAN": -0.37, "PBEsol": -0.18, "RPBE": -0.36}, "substitution_energy_eV": {"r²SCAN": 0.04, "PBEsol": 0.05, "RPBE": 0.04}, "binding_to_the_vacancy_eV": {"r²SCAN": 0.08, "PBEsol": 0.05, "RPBE": 0.06}, "activation_over_the_host's_own_atom_eV": {"r²SCAN": -0.08, "PBEsol": -0.04, "RPBE": -0.05}, "barrier_of_the_host's_own_atom_eV": {"r²SCAN": 1.49, "PBEsol": 1.47, "RPBE": 1.4}, "vacancy's_formation_energy_with_no_guest_eV": {"PBEsol": 3.8, "RPBE": 3.34}, "log10_of_the_hop's_rate_per_s": {"100 °C": {"r²SCAN": -7.4, "PBEsol": -7.2, "RPBE": -6.2, "spread": 1.2}, "400 °C": {"r²SCAN": 1.9, "PBEsol": 2.0, "RPBE": 2.6, "spread": 0.7}}, "in_r²SCAN": {"with_no_vacancy": {"distance_from_the_site_Å": 0.0, "neighbours": {"C": {"count": 5, "shortest_Å": 2.16, "mean_Å": 2.23}, "Ta": {"count": 10, "shortest_Å": 2.86, "mean_Å": 3.21}}, "charge_e": 1.6, "volume_Å³": 12.6, "moment_μB": 0.0}, "at_the_start": {"neighbours": {"C": {"count": 5, "shortest_Å": 2.13, "mean_Å": 2.24}, "Ta": {"count": 9, "shortest_Å": 2.92, "mean_Å": 3.25}}, "charge_e": 1.75, "volume_Å³": 13.1, "moment_μB": 0.0, "atoms_near": "C 1.59 -1.37 0.35; C -1.22 -1.13 1.33; C -0.45 1.38 -1.75; C -0.57 -1.68 -1.50; C -1.30 1.61 1.13; Ta -1.96 -0.18 -2.16; C 1.45 1.32 2.19; Ta -2.96 0.33 0.50; Ta -0.79 0.47 2.92; Ta 1.01 -2.92 -0.83; Ta 1.12 2.74 -1.46; Ta -1.81 -2.77 0.01; Ta 0.73 -2.41 2.16; C -2.42 -1.02 2.12; Ta -1.88 2.81 -0.68; C 2.05 0.33 2.90"}, "at_the_top": {"neighbours": {"C": {"count": 4, "shortest_Å": 2.06, "mean_Å": 2.24}, "Ta": {"count": 8, "shortest_Å": 2.87, "mean_Å": 3.46}}, "charge_e": 1.78, "volume_Å³": 14.3, "moment_μB": 0.0, "atoms_near": "C 0.26 -2.04 0.17; C 1.31 0.99 -1.31; C 0.56 0.81 1.96; C -1.74 0.76 -1.77; Ta -0.38 2.30 -1.67; C 0.81 -0.32 2.84; C -2.54 1.03 1.17; Ta -1.51 -0.18 2.65; Ta -1.10 2.72 1.73; C 3.17 -1.12 0.76; Ta 1.83 2.68 1.39; C 1.84 2.10 -2.19; C 0.24 3.55 0.19"}, "moving_most_across_the_top": "the guest", "at_the_end": {"neighbours": {"C": {"count": 5, "shortest_Å": 1.97, "mean_Å": 2.13}, "Ta": {"count": 8, "shortest_Å": 2.92, "mean_Å": 3.3}}, "charge_e": 1.76, "volume_Å³": 12.7, "moment_μB": 0.0}, "jump_Å": 2.61, "neighbours_left_behind": 10, "other_atoms_that_moved_over_1_Å": [], "band": [[0.0, 0.0], [0.1, 0.54], [0.1, 0.67], [0.5, 1.1], [0.5, 1.1], [0.1, 0.67], [0.8, 1.36], [1.5, 1.55], [2.3, 0.06], [2.6, -0.44], [2.6, -0.48]], "band's_warnings": ["neb_end_point"], "moved_with_spin": false, "rise_in_the_cell's_pressure_from_start_to_top_GPa": 0.34, "estimated_change_at_a_relaxed_volume_eV": {"barrier": 0.01}}}, {"hop": 4, "cell": 3, "between_sites_of": "Ta", "barrier_eV": {"r²SCAN": 1.58, "PBEsol": 1.8, "RPBE": 1.55}, "end_over_start_eV": {"r²SCAN": -0.33, "PBEsol": -0.35, "RPBE": -0.29}, "substitution_energy_eV": {"r²SCAN": -0.18, "PBEsol": -0.14, "RPBE": -0.16}, "binding_to_the_vacancy_eV": {"r²SCAN": -0.06, "PBEsol": -0.05, "RPBE": -0.06}, "activation_over_the_host's_own_atom_eV": {"r²SCAN": -0.13, "PBEsol": -0.1, "RPBE": -0.11}, "barrier_of_the_host's_own_atom_eV": {"r²SCAN": 1.77, "PBEsol": 1.96, "RPBE": 1.72}, "vacancy's_formation_energy_with_no_guest_eV": {"r²SCAN": 3.44, "PBEsol": 4.07, "RPBE": 3.24}, "log10_of_the_hop's_rate_per_s": {"100 °C": {"r²SCAN": -8.5, "PBEsol": -11.5, "RPBE": -8.0, "spread": 3.5}, "400 °C": {"r²SCAN": 1.3, "PBEsol": -0.4, "RPBE": 1.5, "spread": 1.9}}, "in_r²SCAN": {"with_no_vacancy": {"distance_from_the_site_Å": 0.0, "neighbours": {"C": {"count": 4, "shortest_Å": 2.2, "mean_Å": 2.3}, "Ta": {"count": 13, "shortest_Å": 3.01, "mean_Å": 3.29}}, "charge_e": 1.22, "volume_Å³": 15.2, "moment_μB": 0.0}, "at_the_start": {"neighbours": {"C": {"count": 4, "shortest_Å": 2.08, "mean_Å": 2.3}, "Ta": {"count": 12, "shortest_Å": 3.09, "mean_Å": 3.32}}, "charge_e": 1.31, "volume_Å³": 15.4, "moment_μB": 0.0}, "at_the_top": {"neighbours": {"C": {"count": 3, "shortest_Å": 2.04, "mean_Å": 2.26}, "Ta": {"count": 8, "shortest_Å": 2.77, "mean_Å": 3.24}}, "charge_e": 1.22, "volume_Å³": 17.3, "moment_μB": 0.0}, "moving_most_across_the_top": "the guest", "at_the_end": {"neighbours": {"C": {"count": 6, "shortest_Å": 2.11, "mean_Å": 2.4}, "Ta": {"count": 12, "shortest_Å": 3.08, "mean_Å": 3.36}}, "charge_e": 1.7, "volume_Å³": 13.5, "moment_μB": 0.0}, "jump_Å": 2.77, "neighbours_left_behind": 9, "other_atoms_that_moved_over_1_Å": [], "band": [[0.0, 0.0], [0.1, -0.03], [0.5, 0.85], [1.2, 1.66], [1.7, 1.27], [2.3, 0.3], [2.7, -0.36], [2.8, -0.46]], "band's_warnings": ["neb_end_point"], "moved_with_spin": false, "rise_in_the_cell's_pressure_from_start_to_top_GPa": 1.04, "estimated_change_at_a_relaxed_volume_eV": {"barrier": -0.04}}}], "run_times": ["r²SCAN relaxations and elastic bands in our DFT code, for a hop into a vacancy, 4 runs (111 atoms): 25 to 54 s each on one H200.", "searches for lower electronic states, and single points in r²SCAN, PBEsol and RPBE, in our DFT code, 6 runs (111 to 112 atoms): 33 to 118 s each on one H200.", "a search for paths on the learned potential PET-MAD-S 1.6, 4 runs (111 atoms): 711 to 1,031 s each on 4 vCPUs (AMD EPYC).", "r²SCAN relaxations and elastic bands in our DFT code, for a hop into a vacancy, 4 runs (111 atoms): 28 to 32 s each on one H100.", "searches for lower electronic states, and single points in r²SCAN, PBEsol and RPBE, in our DFT code, 9 runs (111 to 112 atoms): 33 to 115 s each on one H100.", "r²SCAN relaxations in our DFT code, of a guest on the host's site, 4 runs (112 atoms): 203 to 490 s each on 8 vCPUs (AMD EPYC, Intel Xeon).", "r²SCAN relaxation of an element's crystal in our DFT code, 2 runs (1 atoms): 9 to 11 s each on 8 vCPUs (AMD EPYC).", "PBEsol relaxation of an element's crystal in our DFT code, 2 runs (1 atoms): 7 to 8 s each on 8 vCPUs (AMD EPYC).", "RPBE relaxation of an element's crystal in our DFT code, 2 runs (1 atoms): 6 to 9 s each on 8 vCPUs (AMD EPYC)."]}